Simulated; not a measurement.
{"formula": "Pd12In3Al", "space_group": "P4/mmm", "property": "electric field gradients and quadrupole couplings", "method": {"name": "r²SCAN", "program": "our DFT code", "known_error": "In our tests on 74 crystals, 83 quadrupole couplings of various elements lay typically 10% from the measured ones, and within 25% four times in five, though small ones can be far off."}, "notes": ["The gradients are for atoms at rest. Vzz is the tensor's principal value of largest size. A coupling is the size of eQVzz/h, for the isotope's tabulated quadrupole moment Q (Stone, IAEA, INDC(NDS)-0833, 2021). A site's number counts its element's sites in the structure's order.", "Spin–orbit coupling is left out, which can move the gradients at and beside In. In our tests it moved some heavy elements' by next to nothing, and Bi's in Bi₂Se₃ by over half."], "caution": "Some of these results are doubtful; see the notes after them.", "structure": {"cell": {"a": 3.981, "c": 15.769}, "sites": [["Pd", "1a", 0, 0, 0], ["Pd", "1b", 0, 0, 0.5], ["Pd", "2g", 0, 0, 0.2559], ["Pd", "4i", 0, 0.5, 0.1278], ["Pd", "4i", 0, 0.5, 0.3838], ["In", "1c", 0.5, 0.5, 0], ["In", "2h", 0.5, 0.5, 0.2547], ["Al", "1d", 0.5, 0.5, 0.5]], "relaxed_in": "r²SCAN", "starting_structure": "a calculated one from the Alexandria database"}, "values": {"sites": {"Pd1": {"Vzz_1e21_V_per_m2": -4.76, "asymmetry": 0.0, "isotope": "105Pd", "quadrupole_coupling_size_MHz": 75.9, "highest_NQR_line_MHz": 22.8}, "Pd2": {"Vzz_1e21_V_per_m2": -2.68, "asymmetry": 0.0, "isotope": "105Pd", "quadrupole_coupling_size_MHz": 42.7, "highest_NQR_line_MHz": 12.8}, "Pd3": {"Vzz_1e21_V_per_m2": -4.46, "asymmetry": 0.0, "isotope": "105Pd", "quadrupole_coupling_size_MHz": 71.1, "highest_NQR_line_MHz": 21.3}, "Pd4": {"Vzz_1e21_V_per_m2": -4.22, "asymmetry": 0.12, "isotope": "105Pd", "quadrupole_coupling_size_MHz": 67.4, "highest_NQR_line_MHz": 20.2}, "Pd5": {"Vzz_1e21_V_per_m2": -4.97, "asymmetry": 0.27, "isotope": "105Pd", "quadrupole_coupling_size_MHz": 79.4, "highest_NQR_line_MHz": 23.5}, "In1": {"Vzz_1e21_V_per_m2": null}, "In2": {"Vzz_1e21_V_per_m2": 0.54, "asymmetry": 0.0, "isotope": "115In", "quadrupole_coupling_size_MHz": 10.1, "highest_NQR_line_MHz": 1.68}, "Al": {"Vzz_1e21_V_per_m2": -0.21, "asymmetry": 0.0, "Vzz_axis": "along c", "isotope": "27Al", "quadrupole_coupling_size_MHz": 0.731, "highest_NQR_line_MHz": 0.219}}}, "ground_state": {"method": "r²SCAN", "program": "our DFT code", "energy_above_hull_meV_per_atom": 36, "magnetic_order": "none"}, "notes_on_the_results": {"notes": ["In 10²¹ V/m², Vzz comes out as +0.15 (asymmetry 0.00) at In1. That isn't given as a value, since it changes much with the k-points.", "At Al, a coarser mesh of k-points changes the gradient by 6%.", "By Löwdin's projections, Al's p orbital along the axis of Vzz holds 0.67 electrons, and the two across it 0.68 each on average. These counts move charge from anions to cations, so they compare only between sites with like neighbours, and to about 0.03 electron. In our tests an imbalance of under 0.2 electron followed the gradient poorly.", "The gradient at Pd1, Pd2, Pd3, Pd4 and Pd5 is what is left of large parts that cancel. In our repeats of gradients over 0.3 × 10²¹ V/m² that passed our other checks, our DFT code's and VASP's sizes differed by over a quarter at 3 of 36 sites of Pd and 12 of 55 of Pt.", "At Pd1, Pd2, Pd3, Pd4, Pd5 and In2, a coarser mesh of k-points may change the gradient by up to a quarter, or by 0.04 × 10²¹ V/m² where it is small."]}, "run_times": {"this_property": ["Our DFT code, r²SCAN single point with electric field gradients (16 atoms, 768 k-points): 11 s on 16 vCPUs (AMD EPYC).", "Our DFT code, r²SCAN single point with electric field gradients (16 atoms, 392 k-points): 59 s on 4 vCPUs (Intel Xeon).", "Our DFT code, r²SCAN single point (16 atoms, 864 k-points): 16 s on 16 vCPUs (AMD EPYC).", "Together these used 11 vCPU-minutes."]}}